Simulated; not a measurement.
{"material": "amorphous Si₁O₀.₈N₀.₈ on InP", "family": "amorphous insulators on silicon, germanium and other cubic channels", "design": {"channel": "InP", "host": "Si", "guest": null, "share": 0.3, "nitrogen": 0.5}, "what": "band alignment of amorphous Si₁O₀.₈N₀.₈ and InP(001), as the mean of 10 stacks", "method": "A stack is periodic, with two abrupt interfaces on InP(001), and has no native oxide, interlayer, hydrogen or fixed charge. Both of the channel's faces end in In. The insulator has just enough extra anions to take the electrons of the faces' cut bonds. The insulator was melted and quenched between the faces by the learned potential PET-MAD, with every mass set to 25 u, under restraints that keep the channel whole, its back bonds free of anions, the anions apart and the film unpolarised. Then r²SCAN relaxed it for up to about eight steps at one k-point, with the channel's inner planes held, and lined up the two sides by the potentials at their atoms. The insulator's edges are medians over 5 cells of the glass alone, which PET-MAD quenched and r²SCAN relaxed. They are from PBE0 with 1/ε∞ of exact exchange, in one snapshot of PET-MAD's zero-point and 300 K vibrations. The channel's edges are HSE06's at r²SCAN's lattice, with the valence edge raised as spin–orbit coupling raises r²SCAN's. The code is our DFT code, but for the channel's lattice and spin–orbit shift and the glass's ε∞, which are VASP's. The optical permittivity is from r²SCAN in VASP.", "check_against_measurements": {"summary": "This method failed its check, against internal photoemission from one group on 12 channels and photoemission from seven groups on silicon. Between channels, a change in the insulator's conduction edge over the channel's valence edge was 0.68 eV off (root mean square), where 0.5 was allowed and predicting no change gives 0.70. A change of insulator was 0.69 eV off for electrons, against 0.64, and 0.87 for holes, against 0.92. Without silica, both were about twice as far off as predicting no change. Against internal photoemission, the conduction edges of insulators other than silica lay 0.5 eV too low on silicon, on average, and 0.5 eV too high on germanium. Barriers for holes were 0.7 eV too high on average, and Al₂O₃'s and HfO₂'s on silicon 0.9 to 2.3 eV too high. Nine of the alloy channels weren't compared, SiGe among them. The channel's gap, which the barrier for electrons subtracts, is unchecked, as are the density, the permittivity and the bonds.", "properties": {}}, "caveats": ["The potential feels no long-range field, and it sets where the ions near the interface end up, and so the interface's dipole. Melting eight pairs again in r²SCAN moved their mean barriers by up to 0.7 eV, and the standard errors leave that out.", "A stack has a gap if r²SCAN gives it over 0.3 eV at its one k-point. The others are averaged in, and the mean is unsound if they are the majority.", "By our own rule, a cell is partly crystallised if its cations' strongest Bragg peak is over half a perfect crystal's. Glassy ones have 0.15 to 0.4 of it, and some lie between.", "The hybrid's gaps of these glasses can miss those of real films by about 2 eV either way. Silica's is 9.9 eV against a measured 8.9 (Afanas'ev and Stesmans, 2000)."], "percent_of_stacks_with_a_gap": 20.0, "channel_gap_ev": 1.329, "values": {"electron_barrier_ev": null, "hole_barrier_ev": null, "insulator_gap_ev": 6.428, "density_g_cm3": 2.489, "optical_permittivity": 2.884}, "standard_errors_of_sampling": {"electron_barrier_ev": 0.185, "hole_barrier_ev": 0.206, "insulator_gap_ev": 0.047, "density_g_cm3": 0.036, "optical_permittivity": 0.039}, "standard_deviation_between_stacks_ev": 0.515, "with_the_glass_edges_from": {"r2scan": {"electron_barrier_ev": null, "hole_barrier_ev": null}, "hse06": {"electron_barrier_ev": null, "hole_barrier_ev": null}, "dielectric_dependent_pbe0_at_rest": {"electron_barrier_ev": null, "hole_barrier_ev": null}}, "partly_crystallised_but_counted_with_the_rest": {"stacks": "0 of 10", "cells_of_the_glass": "0 of 5"}, "definitions": "The barrier for holes is the channel's valence edge less the insulator's, and that for electrons is the insulator's conduction edge less the channel's. By our own rule, the glass's valence edge passes over one filled level for every 20 anions, which in oxides usually puts it 0.2 to 0.7 eV under the highest, and with nitrogen can put it further. Its conduction edge passes over up to as many empty levels that are spread over fewer than ten atoms.", "notes_on_the_results": {"why_null": "Most of this design's stacks have no gap, so charge can cross their interfaces and pin the line-up. The mean barriers are left null, as are those of each stack with no gap."}, "run_times": ["r²SCAN and HSE06 on the channel's crystal in our DFT code (8 atoms): 28 s on 16 vCPUs (AMD EPYC).", "melt, quench and vibrations of the glass with PET-MAD, 6 runs (125 atoms): 1,807 to 3,124 s each on 4 vCPUs (AMD EPYC).", "r²SCAN relaxation of the glass in our DFT code, 5 runs (125 atoms): 89 to 434 s each on 16 vCPUs (AMD EPYC).", "levels of the glass in our DFT code, once with HSE06 and twice with dielectric-dependent PBE0, 5 runs (125 atoms): 281 to 481 s each on 16 vCPUs (AMD EPYC, Intel Xeon).", "r²SCAN relaxation of the glass in our DFT code, with no result: 279 s on 16 vCPUs (AMD EPYC).", "melt and quench of the insulator on the channel with PET-MAD, 10 runs (272 atoms): 718 to 1,257 s each on 16 vCPUs (Intel Xeon).", "r²SCAN relaxation of the stack in our DFT code, 10 runs (272 atoms): 244 to 571 s each on 16 vCPUs (AMD EPYC, Intel Xeon)."]}